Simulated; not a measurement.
{"material": "amorphous In₀.₇Hf₀.₃O₁.₆₅ on 4H-SiC", "family": "amorphous insulators on GaN and silicon carbide", "design": {"channel": "4H-SiC", "host": "In", "guest": "Hf", "share": 0.3, "nitrogen": 0}, "what": "one periodic stack of amorphous In₀.₇Hf₀.₃O₁.₆₅ and 4H-SiC(0001), with two interfaces", "formula": "Hf12In28C120H24O78Si120", "method": "Quenched from the melt with the learned potential PET-MAD, and partly relaxed in r²SCAN with the channel's inner planes held. The barriers use this stack's line-up, HSE06 edges for the channel, and dielectric-dependent PBE0 edges for the vibrating glass. The channel is two mirrored halves, whose backs are capped with hydrogen and face each other across a gap.", "check_against_measurements": {"summary": "Barriers for holes were compared with 18 photoemission values from three groups, mostly of simple oxides on GaN. A change of insulator within one group's values was 0.63 eV off, against 1.03 eV for predicting no change, but among the metal oxides alone it was hardly better than predicting no change. Barriers for electrons failed the same check (1.6 eV off, no better than no change), and oxynitrides, the interface's own dipole and the other properties are unchecked.", "properties": {"barrier for holes": {"bar": "missed, with an error in a change of 0.63 eV, where 0.5 was allowed and predicting no change gives 1.03", "least_change_taken_as_resolved": "0.65 eV"}}, "failed": {"barrier for electrons": "an error in a change of 1.63 eV, against a bar of 0.50 and 1.60 for predicting no change"}}, "known_limit": "Against 12 measured cases on GaN and SiC, ten of this method's conduction edges were within about 0.8 eV, as often high as low. MgO's was about 3 eV too low, and that of an oxide of Al and Ti 1.5 eV too high. So a change in the barrier for electrons between insulators was no better than predicting none.", "caveats": ["By our own rule, a cell is partly crystallised if its cations' strongest Bragg peak is over half a perfect crystal's. Glassy ones have 0.15 to 0.4 of it, and some lie between.", "The hybrid's gaps of these glasses can miss those of real films by about 2 eV either way. Silica's is 9.9 eV against a measured 8.9 (Afanas'ev and Stesmans, 2000), and MgO's barriers on GaN are 2.3 eV for holes and 0.1 for electrons, against a measured 1.2 and 2.8 (Supardan and colleagues, 2019)."], "quench_ps": 13.8, "partly_crystallised": false, "strongest_bragg_peak_of_the_cations": 0.422, "barriers_ev": {"electrons": -2.231, "holes": 2.694}, "r2scan_gap_at_one_k_point_ev": 0.238, "largest_force_left_ev_angstrom": 0.054, "structure_from_learned_potential": {"lattice_angstrom": [[9.228, 5.328, 0.0], [-9.228, 5.328, 0.0], [0.0, 0.0, 46.496]], "sites_fractional": [["Si", 0.0009, 0.5044, 0.5875], ["Si", 0.1681, 0.8375, 0.5887], ["Si", 0.9961, 0.9978, 0.5887], ["Si", 0.1689, 0.3389, 0.5899], ["Si", 0.3325, 0.6679, 0.5904], ["Si", 0.3333, 0.1706, 0.5898], ["Si", 0.5003, 0.5054, 0.5898], ["Si", 0.6639, 0.838, 0.5881], ["Si", 0.4973, 0.004, 0.5888], ["Si", 0.6656, 0.3363, 0.5905], ["Si", 0.8321, 0.6686, 0.5891], ["Si", 0.8345, 0.1727, 0.589], ["C", 0.1686, 0.6706, 0.5757], ["C", 0.3325, 0.004, 0.5753], ["C", 0.1641, 0.1681, 0.5765], ["C", 0.3335, 0.5035, 0.5758], ["C", 0.4966, 0.8353, 0.5759], ["C", 0.5004, 0.3378, 0.5765], ["C", 0.6667, 0.6711, 0.5756], ["C", 0.8325, 0.0041, 0.5755], ["C", 0.6666, 0.1697, 0.576], ["C", 0.832, 0.5021, 0.5757], ["C", 0.9998, 0.8341, 0.5755], ["C", 0.0011, 0.3366, 0.5756], ["Si", 0.1674, 0.6674, 0.5352], ["Si", 0.3332, 0.0008, 0.5352], ["Si", 0.1662, 0.167, 0.5357], ["Si", 0.3333, 0.5006, 0.5355], ["Si", 0.4989, 0.8332, 0.5353], ["Si", 0.5001, 0.3341, 0.5358], ["Si", 0.6665, 0.6672, 0.5353], ["Si", 0.8332, 0.0009, 0.5351], ["Si", 0.6666, 0.1673, 0.5355], ["Si", 0.8326, 0.5001, 0.5353], ["Si", 0.0, 0.8334, 0.5352], ["Si", 0.0002, 0.3335, 0.5352], ["C", 0.1667, 0.5, 0.5218], ["C", 0.3333, 0.8333, 0.5218], ["C", 0.1667, 1.0, 0.5218], ["C", 0.3333, 0.3333, 0.5218], ["C", 0.5, 0.6667, 0.5218], ["C", 0.5, 0.1667, 0.5218], ["C", 0.6667, 0.5, 0.5218], ["C", 0.8333, 0.8333, 0.5218], ["C", 0.6667, 1.0, 0.5218], ["C", 0.8333, 0.3333, 0.5218], ["C", 0.0, 0.6667, 0.5218], ["C", 0.0, 0.1667, 0.5218], ["Si", 0.1667, 0.5, 0.4811], ["Si", 0.3333, 0.8333, 0.4811], ["Si", 0.1667, 1.0, 0.4811], ["Si", 0.3333, 0.3333, 0.4811], ["Si", 0.5, 0.6667, 0.4811], ["Si", 0.5, 0.1667, 0.4811], ["Si", 0.6667, 0.5, 0.4811], ["Si", 0.8333, 0.8333, 0.4811], ["Si", 0.6667, 1.0, 0.4811], ["Si", 0.8333, 0.3333, 0.4811], ["Si", 0.0, 0.6667, 0.4811], ["Si", 0.0, 0.1667, 0.4811], ["C", 0.1667, 0.6667, 0.4675], ["C", 0.3333, 0.0, 0.4675], ["C", 0.1667, 0.1667, 0.4675], ["C", 0.3333, 0.5, 0.4675], ["C", 0.5, 0.8333, 0.4675], ["C", 0.5, 0.3333, 0.4675], ["C", 0.6667, 0.6667, 0.4675], ["C", 0.8333, 0.0, 0.4675], ["C", 0.6667, 0.1667, 0.4675], ["C", 0.8333, 0.5, 0.4675], ["C", 0.0, 0.8333, 0.4675], ["C", 0.0, 0.3333, 0.4675], ["Si", 0.1667, 0.6667, 0.4269], ["Si", 0.3333, 0.0, 0.4269], ["Si", 0.1667, 0.1667, 0.4269], ["Si", 0.3333, 0.5, 0.4269], ["Si", 0.5, 0.8333, 0.4269], ["Si", 0.5, 0.3333, 0.4269], ["Si", 0.6667, 0.6667, 0.4269], ["Si", 0.8333, 0.0, 0.4269], ["Si", 0.6667, 0.1667, 0.4269], ["Si", 0.8333, 0.5, 0.4269], ["Si", 0.0, 0.8333, 0.4269], ["Si", 0.0, 0.3333, 0.4269], ["C", 1.0, 0.5, 0.4135], ["C", 0.1667, 0.8333, 0.4135], ["C", 0.0, 0.0, 0.4135], ["C", 0.1667, 0.3333, 0.4135], ["C", 0.3333, 0.6667, 0.4135], ["C", 0.3333, 0.1667, 0.4135], ["C", 0.5, 0.5, 0.4135], ["C", 0.6667, 0.8333, 0.4135], ["C", 0.5, 1.0, 0.4135], ["C", 0.6667, 0.3333, 0.4135], ["C", 0.8333, 0.6667, 0.4135], ["C", 0.8333, 0.1667, 0.4135], ["Si", 1.0, 0.5, 0.3728], ["Si", 0.1667, 0.8333, 0.3728], ["Si", 0.0, 0.0, 0.3728], ["Si", 0.1667, 0.3333, 0.3728], ["Si", 0.3333, 0.6667, 0.3728], ["Si", 0.3333, 0.1667, 0.3728], ["Si", 0.5, 0.5, 0.3728], ["Si", 0.6667, 0.8333, 0.3728], ["Si", 0.5, 1.0, 0.3728], ["Si", 0.6667, 0.3333, 0.3728], ["Si", 0.8333, 0.6667, 0.3728], ["Si", 0.8333, 0.1667, 0.3728], ["C", 0.1667, 0.6667, 0.3592], ["C", 0.3333, 0.0, 0.3592], ["C", 0.1667, 0.1667, 0.3592], ["C", 0.3333, 0.5, 0.3592], ["C", 0.5, 0.8333, 0.3592], ["C", 0.5, 0.3333, 0.3592], ["C", 0.6667, 0.6667, 0.3592], ["C", 0.8333, 0.0, 0.3592], ["C", 0.6667, 0.1667, 0.3592], ["C", 0.8333, 0.5, 0.3592], ["C", 0.0, 0.8333, 0.3592], ["C", 0.0, 0.3333, 0.3592], ["H", 0.1667, 0.6667, 0.3362], ["H", 0.3333, 0.0, 0.3362], ["H", 0.1667, 0.1667, 0.3362], ["H", 0.3333, 0.5, 0.3362], ["H", 0.5, 0.8333, 0.3362], ["H", 0.5, 0.3333, 0.3362], ["H", 0.6667, 0.6667, 0.3362], ["H", 0.8333, 0.0, 0.3362], ["H", 0.6667, 0.1667, 0.3362], ["H", 0.8333, 0.5, 0.3362], ["H", 0.0, 0.8333, 0.3362], ["H", 0.0, 0.3333, 0.3362], ["Si", 0.9996, 0.4974, 0.0004], ["Si", 0.1647, 0.8265, 0.0007], ["Si", 0.0007, 0.9991, 0.0001], ["Si", 0.1705, 0.3296, 0.0013], ["Si", 0.3336, 0.6648, 0.9994], ["Si", 0.3311, 0.1618, 0.0003], ["Si", 0.5037, 0.5038, 0.9997], ["Si", 0.6716, 0.8371, 0.9984], ["Si", 0.4995, 0.0006, 0.9991], ["Si", 0.667, 0.3337, 0.9989], ["Si", 0.8347, 0.6653, 0.998], ["Si", 0.8323, 0.1676, 0.0003], ["C", 0.1672, 0.6628, 0.0141], ["C", 0.3326, 0.9968, 0.0133], ["C", 0.1675, 0.1631, 0.0144], ["C", 0.3351, 0.5008, 0.0139], ["C", 0.5011, 0.8335, 0.0121], ["C", 0.4986, 0.332, 0.0128], ["C", 0.6704, 0.6701, 0.0127], ["C", 0.8345, 0.0013, 0.0137], ["C", 0.6649, 0.166, 0.0133], ["C", 0.8335, 0.4988, 0.0133], ["C", 0.0002, 0.8319, 0.0133], ["C", 0.0016, 0.3318, 0.0135], ["Si", 0.1667, 0.6658, 0.0542], ["Si", 0.3333, 0.9996, 0.054], ["Si", 0.1668, 0.1659, 0.0544], ["Si", 0.3338, 0.5005, 0.0541], ["Si", 0.5003, 0.8333, 0.0534], ["Si", 0.4998, 0.3332, 0.0536], ["Si", 0.6678, 0.6677, 0.0534], ["Si", 0.8333, 0.9999, 0.0539], ["Si", 0.6661, 0.1665, 0.0538], ["Si", 0.8332, 0.5, 0.0537], ["Si", 0.9995, 0.8328, 0.0537], ["Si", 0.0001, 0.3331, 0.0541], ["C", 0.1667, 0.5, 0.0676], ["C", 0.3333, 0.8333, 0.0676], ["C", 0.1667, 1.0, 0.0676], ["C", 0.3333, 0.3333, 0.0676], ["C", 0.5, 0.6667, 0.0676], ["C", 0.5, 0.1667, 0.0676], ["C", 0.6667, 0.5, 0.0676], ["C", 0.8333, 0.8333, 0.0676], ["C", 0.6667, 1.0, 0.0676], ["C", 0.8333, 0.3333, 0.0676], ["C", 0.0, 0.6667, 0.0676], ["C", 0.0, 0.1667, 0.0676], ["Si", 0.1667, 0.5, 0.1083], ["Si", 0.3333, 0.8333, 0.1083], ["Si", 0.1667, 1.0, 0.1083], ["Si", 0.3333, 0.3333, 0.1083], ["Si", 0.5, 0.6667, 0.1083], ["Si", 0.5, 0.1667, 0.1083], ["Si", 0.6667, 0.5, 0.1083], ["Si", 0.8333, 0.8333, 0.1083], ["Si", 0.6667, 1.0, 0.1083], ["Si", 0.8333, 0.3333, 0.1083], ["Si", 0.0, 0.6667, 0.1083], ["Si", 0.0, 0.1667, 0.1083], ["C", 0.1667, 0.6667, 0.1219], ["C", 0.3333, 0.0, 0.1219], ["C", 0.1667, 0.1667, 0.1219], ["C", 0.3333, 0.5, 0.1219], ["C", 0.5, 0.8333, 0.1219], ["C", 0.5, 0.3333, 0.1219], ["C", 0.6667, 0.6667, 0.1219], ["C", 0.8333, 0.0, 0.1219], ["C", 0.6667, 0.1667, 0.1219], ["C", 0.8333, 0.5, 0.1219], ["C", 0.0, 0.8333, 0.1219], ["C", 0.0, 0.3333, 0.1219], ["Si", 0.1667, 0.6667, 0.1625], ["Si", 0.3333, 0.0, 0.1625], ["Si", 0.1667, 0.1667, 0.1625], ["Si", 0.3333, 0.5, 0.1625], ["Si", 0.5, 0.8333, 0.1625], ["Si", 0.5, 0.3333, 0.1625], ["Si", 0.6667, 0.6667, 0.1625], ["Si", 0.8333, 0.0, 0.1625], ["Si", 0.6667, 0.1667, 0.1625], ["Si", 0.8333, 0.5, 0.1625], ["Si", 0.0, 0.8333, 0.1625], ["Si", 0.0, 0.3333, 0.1625], ["C", 1.0, 0.5, 0.1759], ["C", 0.1667, 0.8333, 0.1759], ["C", 0.0, 0.0, 0.1759], ["C", 0.1667, 0.3333, 0.1759], ["C", 0.3333, 0.6667, 0.1759], ["C", 0.3333, 0.1667, 0.1759], ["C", 0.5, 0.5, 0.1759], ["C", 0.6667, 0.8333, 0.1759], ["C", 0.5, 1.0, 0.1759], ["C", 0.6667, 0.3333, 0.1759], ["C", 0.8333, 0.6667, 0.1759], ["C", 0.8333, 0.1667, 0.1759], ["Si", 1.0, 0.5, 0.2166], ["Si", 0.1667, 0.8333, 0.2166], ["Si", 0.0, 0.0, 0.2166], ["Si", 0.1667, 0.3333, 0.2166], ["Si", 0.3333, 0.6667, 0.2166], ["Si", 0.3333, 0.1667, 0.2166], ["Si", 0.5, 0.5, 0.2166], ["Si", 0.6667, 0.8333, 0.2166], ["Si", 0.5, 1.0, 0.2166], ["Si", 0.6667, 0.3333, 0.2166], ["Si", 0.8333, 0.6667, 0.2166], ["Si", 0.8333, 0.1667, 0.2166], ["C", 0.1667, 0.6667, 0.2302], ["C", 0.3333, 0.0, 0.2302], ["C", 0.1667, 0.1667, 0.2302], ["C", 0.3333, 0.5, 0.2302], ["C", 0.5, 0.8333, 0.2302], ["C", 0.5, 0.3333, 0.2302], ["C", 0.6667, 0.6667, 0.2302], ["C", 0.8333, 0.0, 0.2302], ["C", 0.6667, 0.1667, 0.2302], ["C", 0.8333, 0.5, 0.2302], ["C", 0.0, 0.8333, 0.2302], ["C", 0.0, 0.3333, 0.2302], ["H", 0.1667, 0.6667, 0.2532], ["H", 0.3333, 0.0, 0.2532], ["H", 0.1667, 0.1667, 0.2532], ["H", 0.3333, 0.5, 0.2532], ["H", 0.5, 0.8333, 0.2532], ["H", 0.5, 0.3333, 0.2532], ["H", 0.6667, 0.6667, 0.2532], ["H", 0.8333, 0.0, 0.2532], ["H", 0.6667, 0.1667, 0.2532], ["H", 0.8333, 0.5, 0.2532], ["H", 0.0, 0.8333, 0.2532], ["H", 0.0, 0.3333, 0.2532], ["O", 0.7626, 0.889, 0.7871], ["In", 0.8382, 0.3697, 0.6501], ["In", 0.2824, 0.6684, 0.8096], ["In", 0.3243, 0.822, 0.7109], ["In", 0.6486, 0.0129, 0.6506], ["O", 0.4899, 0.0059, 0.6239], ["O", 0.3223, 0.4441, 0.8053], ["O", 0.5169, 0.7255, 0.8996], ["O", 0.1413, 0.673, 0.7359], ["O", 0.5016, 0.4729, 0.864], ["O", 0.9742, 0.9794, 0.624], ["In", 0.6543, 0.4422, 0.7672], ["O", 0.8347, 0.009, 0.6692], ["O", 0.3097, 0.8769, 0.8171], ["In", 0.0675, 0.9241, 0.7051], ["Hf", 0.9502, 0.8165, 0.8844], ["In", 0.6542, 0.1907, 0.934], ["O", 0.1793, 0.8396, 0.6816], ["O", 0.8257, 0.17, 0.9651], ["In", 0.9077, 0.3261, 0.7774], ["O", 0.9216, 0.8122, 0.7424], ["O", 0.34, 0.6783, 0.852], ["O", 0.4526, 0.9804, 0.743], ["O", 0.4967, 0.2544, 0.9136], ["O", 0.9186, 0.3177, 0.7329], ["Hf", 0.4129, 0.5671, 0.6577], ["O", 0.0053, 0.5107, 0.6226], ["O", 0.3324, 0.6625, 0.9634], ["O", 0.3289, 0.2944, 0.7512], ["O", 0.3791, 0.4052, 0.6823], ["O", 0.3269, 0.6621, 0.6262], ["In", 0.6899, 0.1745, 0.8338], ["O", 0.615, 0.5494, 0.8019], ["In", 0.1716, 0.9645, 0.8202], ["O", 0.5835, 0.5764, 0.7438], ["O", 0.6621, 0.8483, 0.6235], ["O", 0.6022, 0.7144, 0.6749], ["O", 0.8661, 0.5015, 0.7719], ["O", 0.0764, 0.3022, 0.6881], ["O", 0.2809, 0.6355, 0.6844], ["In", 0.1624, 0.4666, 0.9416], ["O", 0.5102, 0.5154, 0.9652], ["In", 0.1514, 0.6698, 0.6513], ["Hf", 0.764, 0.7458, 0.8132], ["Hf", 0.0884, 0.481, 0.7116], ["O", 0.4661, 0.9793, 0.6792], ["O", 0.1354, 0.8812, 0.8611], ["O", 0.0046, 0.1923, 0.7875], ["In", 0.9795, 0.6411, 0.9366], ["O", 0.6825, 0.0193, 0.9176], ["O", 0.8398, 0.6621, 0.9635], ["In", 0.7127, 0.7513, 0.7177], ["In", 0.2806, 0.9738, 0.9372], ["O", 0.3009, 0.0941, 0.7159], ["O", 0.1709, 0.9817, 0.7735], ["O", 0.9819, 0.5167, 0.6794], ["In", 0.498, 0.8272, 0.9373], ["O", 0.8693, 0.7743, 0.6869], ["O", 0.0055, 0.4958, 0.965], ["O", 0.1751, 0.3494, 0.6249], ["O", 0.7761, 0.3079, 0.8963], ["In", 0.5716, 0.1473, 0.708], ["In", 0.4014, 0.3418, 0.9403], ["Hf", 0.3744, 0.5426, 0.8785], ["In", 0.6846, 0.9056, 0.8792], ["O", 0.2472, 0.4616, 0.7327], ["O", 0.4913, 0.0019, 0.963], ["O", 0.8281, 0.6775, 0.6241], ["O", 0.4337, 0.7171, 0.7757], ["O", 0.1605, 0.0995, 0.6742], ["O", 0.2152, 0.1773, 0.8277], ["O", 0.0911, 0.4726, 0.8028], ["In", 0.0441, 0.1719, 0.6493], ["O", 0.5767, 0.2838, 0.7364], ["O", 0.3316, 0.1726, 0.6243], ["O", 0.6694, 0.3373, 0.6253], ["O", 0.4898, 0.2544, 0.7904], ["O", 0.4997, 0.5238, 0.6244], ["O", 0.9607, 0.7822, 0.8052], ["In", 0.6512, 0.4084, 0.885], ["O", 0.1831, 0.3217, 0.9666], ["O", 0.9963, 0.0072, 0.9652], ["O", 0.0347, 0.0933, 0.7262], ["O", 0.785, 0.8085, 0.8529], ["Hf", 0.8741, 0.0446, 0.9386], ["O", 0.9941, 0.2338, 0.9163], ["In", 0.6032, 0.9387, 0.7693], ["O", 0.7018, 0.1476, 0.7888], ["Hf", 0.7991, 0.8089, 0.6499], ["O", 0.3787, 0.9027, 0.9085], ["O", 0.7441, 0.1999, 0.6808], ["O", 0.576, 0.9731, 0.8521], ["Hf", 0.1161, 0.3045, 0.8231], ["O", 0.6824, 0.861, 0.9631], ["Hf", 0.9766, 0.3478, 0.8862], ["In", 0.9769, 0.0075, 0.7677], ["O", 0.3213, 0.1489, 0.9643], ["O", 0.1645, 0.8092, 0.966], ["O", 0.873, 0.9381, 0.9016], ["Hf", 0.2417, 0.2639, 0.7094], ["O", 0.6115, 0.3078, 0.8447], ["O", 0.8403, 0.1824, 0.625], ["O", 0.3108, 0.4389, 0.9154], ["O", 0.9083, 0.2469, 0.8449], ["Hf", 0.3735, 0.1304, 0.7577], ["In", 0.4506, 0.3484, 0.8261], ["In", 0.3446, 0.8701, 0.8647], ["O", 0.1743, 0.8395, 0.624], ["Hf", 0.39, 0.5077, 0.7639], ["O", 0.169, 0.3944, 0.8631], ["In", 0.022, 0.7179, 0.766], ["In", 0.3038, 0.0207, 0.6532], ["O", 0.8344, 0.6099, 0.895], ["In", 0.8715, 0.13, 0.7084], ["O", 0.0773, 0.8531, 0.9172], ["O", 0.0787, 0.5402, 0.908], ["O", 0.665, 0.3339, 0.9642], ["O", 0.7027, 0.9408, 0.7289]]}, "structure_after_r2scan": {"lattice_angstrom": [[9.228, 5.328, 0.0], [-9.228, 5.328, 0.0], [0.0, 0.0, 46.496]], "sites_fractional": [["Si", 0.9999, 0.5019, 0.5876], ["Si", 0.1669, 0.8341, 0.5888], ["Si", 0.9956, 0.9953, 0.5886], ["Si", 0.1688, 0.3372, 0.59], ["Si", 0.332, 0.6658, 0.5903], ["Si", 0.332, 0.1681, 0.5901], ["Si", 0.5005, 0.5033, 0.5895], ["Si", 0.6633, 0.8356, 0.5879], ["Si", 0.497, 0.0023, 0.589], ["Si", 0.6649, 0.334, 0.5907], ["Si", 0.832, 0.6661, 0.5888], ["Si", 0.8341, 0.1703, 0.589], ["C", 0.1678, 0.6681, 0.5758], ["C", 0.3317, 0.0018, 0.5757], ["C", 0.1634, 0.1664, 0.5768], ["C", 0.3335, 0.5017, 0.576], ["C", 0.4963, 0.8338, 0.5761], ["C", 0.4994, 0.3352, 0.5768], ["C", 0.6666, 0.6693, 0.5756], ["C", 0.832, 0.0019, 0.5757], ["C", 0.6661, 0.1678, 0.5762], ["C", 0.8314, 0.4996, 0.5758], ["C", 0.9997, 0.8322, 0.5755], ["C", 0.001, 0.3348, 0.5758], ["Si", 0.1673, 0.667, 0.5352], ["Si", 0.333, 0.0004, 0.5352], ["Si", 0.1661, 0.1666, 0.5357], ["Si", 0.3332, 0.5002, 0.5354], ["Si", 0.4988, 0.833, 0.5353], ["Si", 0.5, 0.3336, 0.5358], ["Si", 0.6665, 0.6669, 0.5351], ["Si", 0.8331, 0.0006, 0.5351], ["Si", 0.6666, 0.167, 0.5354], ["Si", 0.8324, 0.4996, 0.5352], ["Si", 0.0001, 0.8331, 0.535], ["Si", 0.0002, 0.3332, 0.5352], ["C", 0.1667, 0.5, 0.5218], ["C", 0.3333, 0.8333, 0.5218], ["C", 0.1667, 1.0, 0.5218], ["C", 0.3333, 0.3333, 0.5218], ["C", 0.5, 0.6667, 0.5218], ["C", 0.5, 0.1667, 0.5218], ["C", 0.6667, 0.5, 0.5218], ["C", 0.8333, 0.8333, 0.5218], ["C", 0.6667, 1.0, 0.5218], ["C", 0.8333, 0.3333, 0.5218], ["C", 0.0, 0.6667, 0.5218], ["C", 0.0, 0.1667, 0.5218], ["Si", 0.1667, 0.5, 0.4811], ["Si", 0.3333, 0.8333, 0.4811], ["Si", 0.1667, 1.0, 0.4811], ["Si", 0.3333, 0.3333, 0.4811], ["Si", 0.5, 0.6667, 0.4811], ["Si", 0.5, 0.1667, 0.4811], ["Si", 0.6667, 0.5, 0.4811], ["Si", 0.8333, 0.8333, 0.4811], ["Si", 0.6667, 1.0, 0.4811], ["Si", 0.8333, 0.3333, 0.4811], ["Si", 0.0, 0.6667, 0.4811], ["Si", 0.0, 0.1667, 0.4811], ["C", 0.1667, 0.6667, 0.4675], ["C", 0.3333, 0.0, 0.4675], ["C", 0.1667, 0.1667, 0.4675], ["C", 0.3333, 0.5, 0.4675], ["C", 0.5, 0.8333, 0.4675], ["C", 0.5, 0.3333, 0.4675], ["C", 0.6667, 0.6667, 0.4675], ["C", 0.8333, 0.0, 0.4675], ["C", 0.6667, 0.1667, 0.4675], ["C", 0.8333, 0.5, 0.4675], ["C", 0.0, 0.8333, 0.4675], ["C", 0.0, 0.3333, 0.4675], ["Si", 0.1667, 0.6667, 0.4269], ["Si", 0.3333, 0.0, 0.4269], ["Si", 0.1667, 0.1667, 0.4269], ["Si", 0.3333, 0.5, 0.4269], ["Si", 0.5, 0.8333, 0.4269], ["Si", 0.5, 0.3333, 0.4269], ["Si", 0.6667, 0.6667, 0.4269], ["Si", 0.8333, 0.0, 0.4269], ["Si", 0.6667, 0.1667, 0.4269], ["Si", 0.8333, 0.5, 0.4269], ["Si", 0.0, 0.8333, 0.4269], ["Si", 0.0, 0.3333, 0.4269], ["C", 1.0, 0.5, 0.4135], ["C", 0.1667, 0.8333, 0.4135], ["C", 0.0, 0.0, 0.4135], ["C", 0.1667, 0.3333, 0.4135], ["C", 0.3333, 0.6667, 0.4135], ["C", 0.3333, 0.1667, 0.4135], ["C", 0.5, 0.5, 0.4135], ["C", 0.6667, 0.8333, 0.4135], ["C", 0.5, 1.0, 0.4135], ["C", 0.6667, 0.3333, 0.4135], ["C", 0.8333, 0.6667, 0.4135], ["C", 0.8333, 0.1667, 0.4135], ["Si", 1.0, 0.5, 0.3728], ["Si", 0.1667, 0.8333, 0.3728], ["Si", 0.0, 0.0, 0.3728], ["Si", 0.1667, 0.3333, 0.3728], ["Si", 0.3333, 0.6667, 0.3728], ["Si", 0.3333, 0.1667, 0.3728], ["Si", 0.5, 0.5, 0.3728], ["Si", 0.6667, 0.8333, 0.3728], ["Si", 0.5, 1.0, 0.3728], ["Si", 0.6667, 0.3333, 0.3728], ["Si", 0.8333, 0.6667, 0.3728], ["Si", 0.8333, 0.1667, 0.3728], ["C", 0.1667, 0.6667, 0.3592], ["C", 0.3333, 0.0, 0.3592], ["C", 0.1667, 0.1667, 0.3592], ["C", 0.3333, 0.5, 0.3592], ["C", 0.5, 0.8333, 0.3592], ["C", 0.5, 0.3333, 0.3592], ["C", 0.6667, 0.6667, 0.3592], ["C", 0.8333, 0.0, 0.3592], ["C", 0.6667, 0.1667, 0.3592], ["C", 0.8333, 0.5, 0.3592], ["C", 0.0, 0.8333, 0.3592], ["C", 0.0, 0.3333, 0.3592], ["H", 0.1667, 0.6667, 0.3362], ["H", 0.3333, 0.0, 0.3362], ["H", 0.1667, 0.1667, 0.3362], ["H", 0.3333, 0.5, 0.3362], ["H", 0.5, 0.8333, 0.3362], ["H", 0.5, 0.3333, 0.3362], ["H", 0.6667, 0.6667, 0.3362], ["H", 0.8333, 0.0, 0.3362], ["H", 0.6667, 0.1667, 0.3362], ["H", 0.8333, 0.5, 0.3362], ["H", 0.0, 0.8333, 0.3362], ["H", 0.0, 0.3333, 0.3362], ["Si", 0.9999, 0.4968, 0.0007], ["Si", 0.165, 0.8267, 0.0011], ["Si", 0.0011, 0.9983, 0.0007], ["Si", 0.1702, 0.3288, 0.0014], ["Si", 0.3335, 0.6641, 0.9999], ["Si", 0.3309, 0.1613, 0.0008], ["Si", 0.5034, 0.5032, 0.9999], ["Si", 0.6715, 0.8357, 0.999], ["Si", 0.4994, 0.9997, 0.9995], ["Si", 0.667, 0.3334, 0.9991], ["Si", 0.8349, 0.665, 0.9984], ["Si", 0.8327, 0.1667, 0.0005], ["C", 0.1671, 0.6625, 0.0141], ["C", 0.3329, 0.9964, 0.0134], ["C", 0.1675, 0.1628, 0.0145], ["C", 0.3348, 0.4999, 0.0139], ["C", 0.5013, 0.8329, 0.0121], ["C", 0.499, 0.3318, 0.0128], ["C", 0.6702, 0.669, 0.0128], ["C", 0.8347, 0.0006, 0.0137], ["C", 0.6654, 0.1656, 0.0131], ["C", 0.8336, 0.4984, 0.0132], ["C", 0.0004, 0.8314, 0.0135], ["C", 0.0015, 0.3311, 0.0135], ["Si", 0.1666, 0.6655, 0.0543], ["Si", 0.3333, 0.9995, 0.0542], ["Si", 0.1668, 0.1658, 0.0546], ["Si", 0.3336, 0.5003, 0.0542], ["Si", 0.5003, 0.8332, 0.0536], ["Si", 0.4997, 0.3331, 0.0537], ["Si", 0.6677, 0.6675, 0.0536], ["Si", 0.8333, 0.9998, 0.0541], ["Si", 0.6662, 0.1664, 0.0539], ["Si", 0.8332, 0.4998, 0.0538], ["Si", 0.9996, 0.8327, 0.0539], ["Si", 0.0001, 0.3329, 0.0542], ["C", 0.1667, 0.5, 0.0676], ["C", 0.3333, 0.8333, 0.0676], ["C", 0.1667, 1.0, 0.0676], ["C", 0.3333, 0.3333, 0.0676], ["C", 0.5, 0.6667, 0.0676], ["C", 0.5, 0.1667, 0.0676], ["C", 0.6667, 0.5, 0.0676], ["C", 0.8333, 0.8333, 0.0676], ["C", 0.6667, 1.0, 0.0676], ["C", 0.8333, 0.3333, 0.0676], ["C", 0.0, 0.6667, 0.0676], ["C", 0.0, 0.1667, 0.0676], ["Si", 0.1667, 0.5, 0.1083], ["Si", 0.3333, 0.8333, 0.1083], ["Si", 0.1667, 1.0, 0.1083], ["Si", 0.3333, 0.3333, 0.1083], ["Si", 0.5, 0.6667, 0.1083], ["Si", 0.5, 0.1667, 0.1083], ["Si", 0.6667, 0.5, 0.1083], ["Si", 0.8333, 0.8333, 0.1083], ["Si", 0.6667, 1.0, 0.1083], ["Si", 0.8333, 0.3333, 0.1083], ["Si", 0.0, 0.6667, 0.1083], ["Si", 0.0, 0.1667, 0.1083], ["C", 0.1667, 0.6667, 0.1219], ["C", 0.3333, 0.0, 0.1219], ["C", 0.1667, 0.1667, 0.1219], ["C", 0.3333, 0.5, 0.1219], ["C", 0.5, 0.8333, 0.1219], ["C", 0.5, 0.3333, 0.1219], ["C", 0.6667, 0.6667, 0.1219], ["C", 0.8333, 0.0, 0.1219], ["C", 0.6667, 0.1667, 0.1219], ["C", 0.8333, 0.5, 0.1219], ["C", 0.0, 0.8333, 0.1219], ["C", 0.0, 0.3333, 0.1219], ["Si", 0.1667, 0.6667, 0.1625], ["Si", 0.3333, 0.0, 0.1625], ["Si", 0.1667, 0.1667, 0.1625], ["Si", 0.3333, 0.5, 0.1625], ["Si", 0.5, 0.8333, 0.1625], ["Si", 0.5, 0.3333, 0.1625], ["Si", 0.6667, 0.6667, 0.1625], ["Si", 0.8333, 0.0, 0.1625], ["Si", 0.6667, 0.1667, 0.1625], ["Si", 0.8333, 0.5, 0.1625], ["Si", 0.0, 0.8333, 0.1625], ["Si", 0.0, 0.3333, 0.1625], ["C", 1.0, 0.5, 0.1759], ["C", 0.1667, 0.8333, 0.1759], ["C", 0.0, 0.0, 0.1759], ["C", 0.1667, 0.3333, 0.1759], ["C", 0.3333, 0.6667, 0.1759], ["C", 0.3333, 0.1667, 0.1759], ["C", 0.5, 0.5, 0.1759], ["C", 0.6667, 0.8333, 0.1759], ["C", 0.5, 1.0, 0.1759], ["C", 0.6667, 0.3333, 0.1759], ["C", 0.8333, 0.6667, 0.1759], ["C", 0.8333, 0.1667, 0.1759], ["Si", 1.0, 0.5, 0.2166], ["Si", 0.1667, 0.8333, 0.2166], ["Si", 0.0, 0.0, 0.2166], ["Si", 0.1667, 0.3333, 0.2166], ["Si", 0.3333, 0.6667, 0.2166], ["Si", 0.3333, 0.1667, 0.2166], ["Si", 0.5, 0.5, 0.2166], ["Si", 0.6667, 0.8333, 0.2166], ["Si", 0.5, 1.0, 0.2166], ["Si", 0.6667, 0.3333, 0.2166], ["Si", 0.8333, 0.6667, 0.2166], ["Si", 0.8333, 0.1667, 0.2166], ["C", 0.1667, 0.6667, 0.2302], ["C", 0.3333, 0.0, 0.2302], ["C", 0.1667, 0.1667, 0.2302], ["C", 0.3333, 0.5, 0.2302], ["C", 0.5, 0.8333, 0.2302], ["C", 0.5, 0.3333, 0.2302], ["C", 0.6667, 0.6667, 0.2302], ["C", 0.8333, 0.0, 0.2302], ["C", 0.6667, 0.1667, 0.2302], ["C", 0.8333, 0.5, 0.2302], ["C", 0.0, 0.8333, 0.2302], ["C", 0.0, 0.3333, 0.2302], ["H", 0.1667, 0.6667, 0.2532], ["H", 0.3333, 0.0, 0.2532], ["H", 0.1667, 0.1667, 0.2532], ["H", 0.3333, 0.5, 0.2532], ["H", 0.5, 0.8333, 0.2532], ["H", 0.5, 0.3333, 0.2532], ["H", 0.6667, 0.6667, 0.2532], ["H", 0.8333, 0.0, 0.2532], ["H", 0.6667, 0.1667, 0.2532], ["H", 0.8333, 0.5, 0.2532], ["H", 0.0, 0.8333, 0.2532], ["H", 0.0, 0.3333, 0.2532], ["O", 0.7617, 0.877, 0.7874], ["In", 0.8364, 0.3626, 0.6498], ["In", 0.2845, 0.6569, 0.8097], ["In", 0.3271, 0.8108, 0.711], ["In", 0.6519, 0.0085, 0.6503], ["O", 0.4903, 0.0045, 0.6244], ["O", 0.3245, 0.4309, 0.8055], ["O", 0.5176, 0.7186, 0.8998], ["O", 0.1443, 0.6604, 0.7365], ["O", 0.5036, 0.4641, 0.8643], ["O", 0.9734, 0.9741, 0.6242], ["In", 0.6587, 0.432, 0.7682], ["O", 0.8389, 0.0034, 0.6695], ["O", 0.3079, 0.8628, 0.8168], ["In", 0.0625, 0.9132, 0.7033], ["Hf", 0.9507, 0.8086, 0.8849], ["In", 0.661, 0.1881, 0.9354], ["O", 0.1831, 0.8335, 0.6824], ["O", 0.8261, 0.1666, 0.9649], ["In", 0.9101, 0.3141, 0.7778], ["O", 0.9231, 0.801, 0.7414], ["O", 0.3406, 0.669, 0.8522], ["O", 0.4527, 0.9678, 0.7431], ["O", 0.4961, 0.2468, 0.9142], ["O", 0.9266, 0.3082, 0.7336], ["Hf", 0.4118, 0.56, 0.6569], ["O", 0.0035, 0.5056, 0.6228], ["O", 0.3329, 0.6618, 0.9637], ["O", 0.3392, 0.287, 0.7512], ["O", 0.3822, 0.4009, 0.6822], ["O", 0.3268, 0.6585, 0.6264], ["In", 0.6913, 0.1646, 0.8343], ["O", 0.6149, 0.5371, 0.8023], ["In", 0.1725, 0.9525, 0.8196], ["O", 0.5887, 0.5667, 0.7443], ["O", 0.6602, 0.8427, 0.6237], ["O", 0.5997, 0.7081, 0.675], ["O", 0.871, 0.4926, 0.7738], ["O", 0.0807, 0.2934, 0.6884], ["O", 0.2803, 0.6249, 0.6845], ["In", 0.1664, 0.4677, 0.9421], ["O", 0.5104, 0.5161, 0.9654], ["In", 0.1501, 0.6615, 0.6512], ["Hf", 0.7649, 0.7351, 0.8132], ["Hf", 0.0921, 0.4707, 0.7115], ["O", 0.4694, 0.9647, 0.6794], ["O", 0.133, 0.8676, 0.8605], ["O", 0.0056, 0.1776, 0.7879], ["In", 0.9834, 0.6433, 0.9381], ["O", 0.6814, 0.013, 0.9178], ["O", 0.8404, 0.6638, 0.9638], ["In", 0.7106, 0.7379, 0.7167], ["In", 0.2866, 0.9745, 0.9377], ["O", 0.332, 0.1066, 0.7141], ["O", 0.1757, 0.9727, 0.7725], ["O", 0.983, 0.5056, 0.6798], ["In", 0.4987, 0.8229, 0.9378], ["O", 0.8651, 0.7613, 0.6857], ["O", 0.006, 0.4939, 0.965], ["O", 0.1778, 0.3479, 0.6255], ["O", 0.7793, 0.3018, 0.8966], ["In", 0.5595, 0.1437, 0.7058], ["In", 0.4061, 0.3402, 0.9412], ["Hf", 0.3773, 0.5346, 0.879], ["In", 0.686, 0.8997, 0.8797], ["O", 0.2521, 0.4522, 0.7331], ["O", 0.4919, 0.0, 0.963], ["O", 0.8288, 0.6722, 0.6239], ["O", 0.4369, 0.7063, 0.776], ["O", 0.1648, 0.0919, 0.6747], ["O", 0.2166, 0.1647, 0.8283], ["O", 0.0953, 0.4596, 0.8028], ["In", 0.0516, 0.1663, 0.649], ["O", 0.5948, 0.2692, 0.7393], ["O", 0.3255, 0.1662, 0.6248], ["O", 0.6667, 0.3335, 0.6257], ["O", 0.491, 0.2389, 0.7915], ["O", 0.5033, 0.5218, 0.6244], ["O", 0.9614, 0.7746, 0.8042], ["In", 0.6525, 0.3992, 0.8857], ["O", 0.1814, 0.3193, 0.9667], ["O", 0.9976, 0.0046, 0.9656], ["O", 0.0417, 0.0851, 0.7259], ["O", 0.7879, 0.8023, 0.8525], ["Hf", 0.874, 0.0374, 0.9393], ["O", 0.9933, 0.2255, 0.916], ["In", 0.6049, 0.9293, 0.769], ["O", 0.7056, 0.1348, 0.7896], ["Hf", 0.7974, 0.8021, 0.6489], ["O", 0.373, 0.8899, 0.9089], ["O", 0.7419, 0.194, 0.6813], ["O", 0.5741, 0.9654, 0.853], ["Hf", 0.1172, 0.2917, 0.8236], ["O", 0.6834, 0.8588, 0.9634], ["Hf", 0.9801, 0.3426, 0.8865], ["In", 0.9752, 0.9946, 0.7668], ["O", 0.3213, 0.1475, 0.9646], ["O", 0.1661, 0.8102, 0.9662], ["O", 0.8718, 0.929, 0.9022], ["Hf", 0.25, 0.258, 0.7093], ["O", 0.6134, 0.298, 0.8454], ["O", 0.8395, 0.1776, 0.6252], ["O", 0.312, 0.4338, 0.9156], ["O", 0.9098, 0.238, 0.8449], ["Hf", 0.3816, 0.1213, 0.7579], ["In", 0.4513, 0.3359, 0.8267], ["In", 0.3425, 0.8586, 0.8653], ["O", 0.1718, 0.832, 0.6244], ["Hf", 0.3944, 0.4973, 0.7643], ["O", 0.1721, 0.3852, 0.8629], ["In", 0.0227, 0.7077, 0.7652], ["In", 0.3087, 0.0111, 0.6517], ["O", 0.8344, 0.6029, 0.8955], ["In", 0.873, 0.1222, 0.7081], ["O", 0.0809, 0.8524, 0.9171], ["O", 0.0818, 0.535, 0.9077], ["O", 0.6643, 0.3328, 0.9642], ["O", 0.7143, 0.9317, 0.7302]]}, "definitions": "The barrier for holes is the channel's valence edge less the insulator's, and that for electrons is the insulator's conduction edge less the channel's. By our own rule, the glass's valence edge passes over one filled level for every 20 anions, which in oxides usually puts it 0.2 to 0.7 eV under the highest, and with nitrogen can put it further. Its conduction edge passes over up to as many empty levels that are spread over fewer than ten atoms.", "run_times": ["r²SCAN and HSE06 on the channel's crystal (8 atoms): 8 s on 16 vCPUs (Intel Xeon).", "melt, quench and vibrations of the glass with PET-MAD, 6 runs (106 atoms): 1,119 to 2,034 s each on 4 vCPUs (AMD EPYC, Intel Xeon).", "r²SCAN relaxation of the glass in the DFT code, 6 runs (106 atoms): 276 to 663 s each on 16 vCPUs (AMD EPYC, Intel Xeon).", "levels of the glass in the DFT code, once with HSE06 and twice with dielectric-dependent PBE0, 6 runs (106 atoms): 383 to 657 s each on 16 vCPUs (AMD EPYC, Intel Xeon).", "melt and quench of the insulator on the channel with PET-MAD, 10 runs (286 atoms): 1,077 to 3,033 s each on 16 vCPUs (AMD EPYC).", "r²SCAN relaxation of the stack in the DFT code, 10 runs (382 atoms): 238 to 387 s each on 16 vCPUs (AMD EPYC, Intel Xeon)."]}